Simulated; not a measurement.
{"formula": "Ca2SiO4", "space_group": "P2_1/c", "property": "point defect", "of": {"defect": "interstitial Ca"}, "method": {"name": "HSE06 supercell at one k-point, with the atoms held where r²SCAN left them after a search in PBEsol, and corrected for its size", "program": "VASP 6.6.1, with our DFT code for the band gap and the permittivities, and pydefect 0.10.1 for the correction", "known_error": "This sort of defect wasn't checked systematically, but donors' levels deeper than 0.1 eV were 0.3 eV from measured ones on average, and anion vacancies' 0.5 eV."}, "notes": ["Charges from +2 to −4 were calculated, in a supercell of 112 atoms whose images lie 11.5 Å apart. There, at one mean-value k-point, away from Γ, VASP relaxed 15 defect structures with PBEsol, and then, with r²SCAN, the best at each charge that the defect held. A relaxation stops, often at its first step in the second functional, once it is predicted to gain under 4 meV more in the first or 8 meV in the second, and that gain is counted. One that runs out of steps may have up to 50 meV left. The size correction (after Kumagai and Oba) uses a static permittivity of 11.0 to 13.6 by axis.", "Only its likeliest places were calculated, so a lower one may have been missed. Only the nearest neighbours are listed, so longer bonds may be left out.", "The remaining notes are on the crystal's structure and ground state.", "A real form can lie above another if it is made at high pressure or temperature. DFT can also misrank two forms, as r²SCAN puts rutile above anatase, and hcp Co above bcc.", "The gap in r²SCAN is typically 20 to 30% too narrow, by our tests."], "caution": "Some of these results are doubtful; see the notes after them.", "structure": {"cell": {"a": 5.505, "b": 6.738, "c": 10.387, "beta": 117.03}, "sites": [["Ca", "4e", 0.017, 0.0023, 0.2985], ["Ca", "4e", 0.2952, 0.6562, 0.5688], ["Si", "4e", 0.3494, 0.2184, 0.5817], ["O", "4e", 0.1499, 0.1679, 0.1375], ["O", "4e", 0.2752, 0.1704, 0.9271], ["O", "4e", 0.2755, 0.5138, 0.0583], ["O", "4e", 0.3287, 0.7501, 0.3066]], "relaxed_in": "r²SCAN", "starting_structure": "a measured one from the Crystallography Open Database"}, "values": {"host_band_gap_eV": 6.64, "stable_charges": [2, 0], "further_charges_may_be_stable": true, "transition_levels": [{"charges": "+2/0", "above_valence_band_eV": 5.33, "below_conduction_band_eV": 1.31}]}, "ground_state": {"method": "r²SCAN", "program": "our DFT code", "energy_above_hull_meV_per_atom": 14, "magnetic_order": "none"}, "notes_on_the_results": {"notes": ["VASP then ran HSE06 on seven of the defect's structures and on the perfect cell, with the atoms held. Those are the states that were stable in r²SCAN or might become so, and the hybrid hasn't tested any other charge. The valence-band top is the perfect cell's highest level, moved by r²SCAN's step from its k-point to the true top, and the gap of 6.6 eV is HSE06's by our DFT code.", "The study in r²SCAN has these doubts. The closed shell at a charge of −2 came out unstable beside a stable open one, from whose structure it wasn't started. So a lower form or spin of it may have been missed, and its energy and levels aren't settled. A charge more negative than 0 would be unusual for this defect, and isn't counted. Whether a charge more negative than 0 is stable isn't known, since that turns on an energy that this method can't give. The hybrid ran only on its structures, so a level beside a charge of −1 and −2 isn't settled here either.", "As the Fermi level rises through the gap, the defect's charge seems to go from +2 to 0, then −1, then −3. (+2/0) lies 5.33 eV above the valence-band top and 1.31 eV below the conduction-band bottom. It takes more than one electron at once (negative U), and there the charge +1 lies 0.23 eV higher. (0/−1) isn't settled, and came out 6.24 eV above the valence-band top and 0.40 eV below the conduction-band bottom. (−1/−3) isn't settled, and came out 6.39 eV above the valence-band top and 0.26 eV below the conduction-band bottom. It takes more than one electron at once (negative U), and there the charge −2 lies 0.72 eV higher.", "Counting from the valence-band top, the study from r²SCAN's energies, in the same gap, has (+2/0) at 5.31 eV; (0/−1) at 6.09 eV; (−1/−3) at 6.34 eV. Not all of that study's levels are settled.", "At a charge of +2, it has 6 O at 2.14 to 2.41 Å. At a charge of 0, it has 5 O at 2.06 to 2.39 Å, and one O atom has moved 1.1 Å off its site. At a charge of −1, with one unpaired electron and 70% of the atoms' spin on two Ca, it has 5 O at 2.07 to 2.37 Å, and one O atom has moved 1.1 Å off its site. At a charge of −3, with one unpaired electron and 58% of the atoms' spin on two Ca and one Si, it has 6 O at 2.14 to 2.49 Å, and one O atom has moved 1.6 Å towards it.", "That near the conduction-band bottom, and at so high a charge, (−1/−3) may not lie in the gap at all, given the error of the correction for the cell's size. At a charge of −1 or −3 the defect has more electrons than its kind usually holds. The extra electrons may be trapped on the host's atoms beside it, and no run shows whether they would be lower if trapped far away.", "HSE06 often makes so wide a gap too narrow, by a few tenths of an eV or, in the widest, by over 2 eV, so levels may lie further from one edge or both than is given, and one just inside the true gap may be missed.", "The remaining notes are on the crystal's structure and ground state.", "The crystal lies 14 meV per atom above another structure of this formula, a measured one (COD 9014595) in space group Pnma."]}, "run_times": {"this_property": ["Our DFT code, r²SCAN single point (28 atoms, 30 k-points): 12 s on 4 vCPUs (AMD EPYC).", "Our DFT code, HSE06 single point (28 atoms, 18 k-points): 55 s on 16 vCPUs (AMD EPYC).", "Our DFT code, r²SCAN single point with band energies (28 atoms, 72 k-points, bands at 4 k-points): 8 s on 16 vCPUs (AMD EPYC).", "Our DFT code, r²SCAN DFPT Γ-point phonons, permittivity and Born charges with their ground state (28 atoms, 30 k-points, further k-points of its own for the field's response): 61 s on 16 vCPUs (AMD EPYC).", "pydefect, finite-size charge corrections, 25 runs: 2 to 4 s each on 4 vCPUs, summing to 66 s.", "Its runs, timed or not, include those on the perfect crystal, and the semilocal search for the defect's structures."]}}